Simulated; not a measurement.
{"material": "amorphous Y₂O₃", "defect": "Zn in place of Y", "method": "These results are calculated by density functional theory, in the hybrid HSE06 unless a key names another functional. The film is modelled by 6 periodic cells, with no surface, which were chosen from 12 for a low energy and a wide gap. First the learned potential PET-MAD-S 1.6 quenched them from the melt at about 600 K/ps, with springs to keep hot anions from pairing. r²SCAN then aged each by keeping whichever of over 100 local disturbances lowered it, and r²SCAN+rVV10 relaxed it to zero stress. Plain r²SCAN then relaxed its atoms once more. Each site is a random Y atom of a cell. The film only relaxes about the defect, and isn't melted or annealed with it, so an impurity that was there during growth may be bonded otherwise. Our plane-wave PAW DFT code relaxed each charge at fixed volume and spin, first in r²SCAN (500 eV) from distorted starts and from the neighbouring charges' structures, and then in HSE06 (450 eV) from the best of those, at the k-point (¼, ¼, ¼), with Γ too for the band edges. Spin–orbit coupling and zero-point motion are left out. Charged cells have Kumagai and Oba's correction, and vertical levels that of Gake et al., both in our own code, with the film's dielectric constants from perturbation theory in r²SCAN, at Γ in one to three of its cells.", "known_error": "In our tests, mostly on vacancies, H and main-group guests in oxides and nitrides, a site's thermodynamic level in HSE06 moved by 0.05 eV in VASP at the same structures (root mean square), by 0.2 in a cell four times as large, and by 0.2 with 60% more starts, which moved a mean of six sites by 0.1. Most hardly moved, and a few by 1 eV or more. Those starts moved HSE06's vertical levels by 0.4 eV, and formation energies in both HSE06 and r²SCAN by 0.2, apart from two sites in Si₃N₄. Where we compared them, HSE06's gaps of such cells lay from about 1.5 eV under measured ones (SiO₂ and AlN) to about 1 over (Nb₂O₅), so whether a level near an edge is in a real film's gap isn't settled.", "check_against_measurements": "In HSE06, eleven vertical levels in amorphous oxides were 0.9 eV from measured absorption, photoemission and detrapping energies (root mean square), which misses our bar of 0.6, though an absorption also has the attraction that these leave out. The error in a change was 1.2 eV, against 2.1 for predicting none. HSE06's thermodynamic levels in two silicate glasses failed against redox potentials in melts: under 80% of pairs were in order, and changes were worse than predicting none. A melt compensates each charge and these cells don't, and the errors follow the defect's charge, by about 1 eV for each unit.", "definitions": "A level is the Fermi level at which two relaxed charges are equal in energy, whatever barrier lies between them. A vertical level keeps the atoms of its first charge, and has no attraction between electron and hole. Each method's edges are its own highest filled and lowest empty levels of the same cell with nothing added. They can be tail states, and they and the film's own traps can lie on the miscoordinated atoms that a fast quench leaves. U is the level at which a charge gains an electron less that at which it loses one. It is given only at sites where every carrier is on or beside the defect, and the spin on the Zn changes in both steps with no bond between anions made or broken, so its mean needn't be the difference of the mean levels. A carrier counts as spread if under about half of it lies in a sphere of 15 atoms' volume. So small a cell can't hold a shallow, hydrogen-like state. A state with no unpaired electron is spin-restricted. Each method has its own state of each charge, which is the lowest that it found, except that one with a spread carrier has to be 0.7 eV lower to count, and one with a carrier trapped elsewhere 0.5 eV. Charges that weren't tried can be lower, as the film itself can trap further carriers. A bond is any contact within 0.45 Å of the covalent radii's sum that no third atom bridges at over 80°. Formation energies have the Fermi level at the method's own valence edge, and exchange atoms with hcp Zn and hcp Y. They leave out what the glass itself gained, where undoing the defect shows a gain. If the Zn held all the change, its formal valence would be the charge plus 3. An atom's spin or share is that in its Voronoi cell.", "charges_tried": ["0", "−1"], "site": "5 of 6", "place_angstrom": [1.9, 9.57, 3.72], "bonds_of_the_Y_that_was_there_in_r2scan": "O at 2.17, O at 2.27, O at 2.27, O at 2.28, O at 2.32, O at 2.34 Å", "the_host_cells_atoms_by_number_of_bonds_in_r2scan": {"O": {"3": 5, "4": 52, "5": 5, "6": 1}, "Y": {"5": 7, "6": 26, "7": 9}}, "structure_before_relaxing_made_from_the_r2scan_host": {"lattice_angstrom": [[11.606, -0.071, -0.115], [-0.07, 11.748, 0.019], [-0.113, 0.019, 11.492]], "positions_angstrom": {"O1": [10.02, 11.46, 0.29], "O2": [5.83, 6.68, 4.53], "O3": [5.12, 6.99, 0.14], "O4": [5.86, 2.16, 5.34], "O5": [7.75, 8.79, 0.05], "O6": [5.95, 8.96, 6.65], "O7": [10.16, 11.5, 8.87], "O8": [7.33, 9.49, 8.81], "O9": [3.07, 3.75, 8.38], "O10": [5.1, 6.6, 9.06], "O11": [9.35, 2.87, 2.49], "O12": [8.07, 8.99, 4.51], "O13": [7.64, 5.45, 11.16], "O14": [9.3, 3.18, 8.11], "O15": [1.24, 4.76, 2.59], "O16": [7.51, 0.63, 9.1], "O17": [7.93, 6.79, 2.24], "O18": [1.16, 11.25, 11.47], "O19": [6.03, 9.17, 2.44], "O20": [0.23, 3.73, 6.17], "O21": [3.71, 4.1, 11.32], "O22": [0.75, 6.33, 7.71], "O23": [4.55, 1.02, 8.85], "O24": [3.56, 6.6, 2.32], "O25": [1.36, 7.39, 4.32], "O26": [1.28, 2.33, 0.4], "O27": [5.48, 4.69, 6.63], "O28": [10.47, 6.17, 4.54], "O29": [8.05, 6.95, 6.63], "O30": [3.5, 7.1, 6.79], "O31": [1.9, 6.81, 10.3], "O32": [2.93, 2.12, 5.91], "O33": [4.46, 9.83, 8.83], "O34": [0.55, 2.98, 9.22], "O35": [1.55, 0.53, 8.9], "O36": [5.76, 4.65, 2.21], "O37": [11.71, 2.28, 3.41], "O38": [7.71, 11.38, 6.36], "O39": [3.32, 11.13, 2.91], "O40": [9.93, 2.49, 11.21], "O41": [8.01, 4.54, 4.17], "O42": [1.34, 8.44, 1.75], "O43": [7.36, 2.76, 0.34], "O44": [10.38, 8.77, 10.64], "O45": [3.64, 4.59, 4.29], "O46": [10.52, 8.72, 7.36], "O47": [6.99, 11.58, 0.38], "O48": [9.33, 1.84, 5.33], "O49": [1.23, 9.65, 5.9], "O50": [4.47, 11.13, 6.07], "O51": [4.02, 9.57, 11.51], "O52": [10.23, 5.37, 1.35], "O53": [5.89, 11.7, 3.49], "O54": [3.1, 2.28, 2.96], "O55": [11.45, 0.51, 6.31], "O56": [3.75, 8.88, 4.64], "O57": [10.14, 8.36, 1.98], "O58": [1.7, 9.36, 8.74], "O59": [6.21, 3.4, 9.33], "O60": [-1.37, 5.92, 9.82], "O61": [0.49, 11.15, 2.89], "O62": [3.98, 0.79, 0.1], "O63": [8.89, 11.62, 3.09], "Y64": [11.05, 4.48, 8.16], "Y65": [1.29, 2.04, 7.31], "Y66": [5.9, 6.76, 6.98], "Y67": [10.87, 0.44, 4.15], "Y68": [3.0, 7.7, 0.5], "Y69": [3.5, 4.34, 1.99], "Y70": [5.75, 9.66, 4.62], "Y71": [9.14, 1.1, 7.5], "Y72": [5.92, 11.11, 7.82], "Y73": [2.93, 10.94, 10.0], "Y74": [8.73, 1.19, 1.16], "Y75": [2.66, 2.59, 10.25], "Y76": [5.09, 10.95, 1.5], "Y77": [8.31, 9.07, 6.86], "Y78": [11.31, 3.44, 1.38], "Y79": [1.81, 3.44, 4.46], "Y80": [5.71, 8.55, 10.22], "Y81": [5.97, 1.46, 10.52], "Y82": [8.55, 10.51, 10.28], "Y83": [10.03, 3.69, 4.56], "Y84": [9.22, 7.06, 0.11], "Y85": [4.16, 0.9, 4.5], "Y86": [3.44, 6.72, 4.57], "Y87": [11.41, 0.99, 10.36], "Y88": [11.44, 9.84, 0.88], "Y89": [5.53, 5.09, 10.64], "Y90": [0.03, 6.72, 2.7], "Y91": [8.31, 6.74, 4.47], "Y92": [8.25, 9.46, 2.32], "Y93": [2.88, 5.96, 8.52], "Y94": [5.84, 4.29, 4.56], "Y95": [0.21, 10.6, 7.73], "Y96": [4.86, 2.85, 7.46], "Y97": [8.44, 3.7, 10.05], "Y98": [0.1, 7.53, 6.05], "Y99": [5.78, 7.0, 2.2], "Y100": [7.98, 4.49, 1.81], "Y101": [2.11, 0.73, 1.7], "Y102": [7.55, 0.89, 4.58], "Y103": [3.33, 9.3, 6.91], "Y104": [0.04, 7.68, 9.42], "Zn105": [1.9, 9.57, 3.72]}}, "gap_in_hse06_ev": 5.01, "gap_in_r2scan_ev": 3.98, "levels": [{"charges": "0/−1", "above_valence_edge_in_hse06_ev": 0.7, "below_conduction_edge_in_hse06_ev": 4.31, "above_valence_edge_in_r2scan_ev": 0.24, "notes_on_hse06": ["Here the spin changes on the atoms beside the Zn, and hardly on the Zn itself."]}], "vertical_levels": [{"from_charge": "0", "to_charge": "−1", "above_valence_edge_in_hse06_ev": 2.15, "below_conduction_edge_in_hse06_ev": 2.86}], "states_in_hse06": [{"charge": "0", "unpaired_electrons": 1, "carriers": "on or beside the defect", "lowest_of_the_charges_tried_at_fermi_levels": "below 0.70 eV", "formation_energy_in_r2scan_ev": 7.33, "bonds_of_the_added_Zn": "O at 1.95, O at 2.01, O at 2.04, O at 2.07 Å", "atoms_with_most_spin": [{"atom": "O39", "spin": 0.58, "from_the_added_atom_angstrom": 2.5, "bonds": "Y at 2.28, Y at 2.35, Y at 2.35 Å"}, {"atom": "O56", "spin": 0.36, "from_the_added_atom_angstrom": 2.0, "bonds": "Zn at 2.01, Y at 2.21, Y at 2.29, Y at 2.50 Å"}], "unpaired_electrons_tried_in_either_method": [1], "starts": {"HSE06": 3, "r²SCAN": 10}, "largest_force_ev_per_angstrom": 0.03, "relaxed_positions_of_atoms_that_moved_over_0.15_angstrom": {"O1": [10.0, 11.33, 0.36], "O2": [5.68, 6.8, 4.43], "O6": [5.82, 9.02, 6.56], "O9": [3.25, 3.77, 8.5], "O10": [5.08, 6.67, 8.91], "O18": [1.14, 11.26, 11.67], "O21": [4.02, 3.8, 11.39], "O23": [4.68, 1.12, 8.83], "O24": [3.51, 6.56, 2.16], "O25": [1.21, 7.65, 4.14], "O27": [5.32, 4.79, 6.61], "O29": [7.94, 7.01, 6.51], "O30": [3.42, 7.22, 6.55], "O31": [2.19, 6.43, 10.18], "O34": [0.65, 2.86, 9.17], "O37": [12.01, 1.89, 3.18], "O42": [0.86, 7.77, 0.77], "O44": [10.22, 8.72, 10.55], "O45": [3.53, 4.71, 4.25], "O46": [10.38, 8.86, 6.98], "O49": [1.34, 9.59, 6.17], "O56": [3.59, 9.16, 4.36], "O58": [1.44, 9.23, 9.22], "O59": [6.4, 3.41, 9.28], "O60": [-1.33, 5.66, 9.91], "O61": [0.51, 10.81, 3.08], "O62": [4.07, 0.67, 0.03], "Y65": [1.31, 1.87, 7.3], "Y66": [5.82, 6.84, 6.83], "Y68": [3.0, 7.57, 0.34], "Y73": [2.84, 10.82, 10.15], "Y75": [2.78, 2.48, 10.27], "Y86": [3.3, 6.88, 4.33], "Y88": [11.43, 9.67, 0.85], "Y89": [5.51, 5.09, 10.44], "Y93": [2.94, 5.91, 8.26], "Y95": [0.15, 10.45, 7.89], "Y97": [8.58, 3.77, 10.09], "Y101": [1.9, 0.73, 1.94], "Y103": [3.43, 9.4, 6.85], "Y104": [0.21, 7.42, 9.86], "Zn105": [1.65, 9.67, 4.16]}}, {"charge": "−1", "unpaired_electrons": 0, "lowest_of_the_charges_tried_at_fermi_levels": "above 0.70 eV", "formation_energy_in_r2scan_ev": 7.57, "correction_included_in_hse06_ev": 0.2, "bonds_of_the_added_Zn": "O at 1.96, O at 1.98, O at 2.10, O at 2.13 Å", "unpaired_electrons_tried_in_either_method": [0], "starts": {"HSE06": 2, "r²SCAN": 7}, "largest_force_ev_per_angstrom": 0.029, "relaxed_positions_of_atoms_that_moved_over_0.15_angstrom": {"O2": [5.71, 6.76, 4.46], "O15": [1.12, 4.74, 2.69], "O18": [1.14, 11.28, 11.67], "O21": [3.93, 3.89, 11.37], "O23": [4.75, 1.08, 8.75], "O25": [1.21, 7.65, 4.16], "O30": [3.42, 7.15, 6.63], "O31": [2.17, 6.44, 10.21], "O37": [11.97, 1.91, 3.22], "O39": [3.37, 11.31, 2.89], "O42": [0.85, 7.79, 0.8], "O44": [10.21, 8.72, 10.58], "O45": [3.54, 4.7, 4.28], "O46": [10.38, 8.88, 6.99], "O49": [1.34, 9.6, 6.19], "O56": [3.61, 9.03, 4.55], "O58": [1.41, 9.25, 9.25], "O60": [-1.34, 5.67, 9.91], "O61": [0.53, 10.8, 3.12], "O62": [4.09, 0.72, -0.07], "Y66": [5.83, 6.81, 6.86], "Y67": [10.91, 0.32, 4.23], "Y68": [2.99, 7.59, 0.36], "Y73": [2.84, 10.82, 10.15], "Y86": [3.28, 6.88, 4.39], "Y92": [8.17, 9.61, 2.28], "Y93": [2.92, 5.87, 8.31], "Y95": [0.16, 10.47, 7.9], "Y97": [8.57, 3.77, 10.1], "Y101": [1.91, 0.74, 1.97], "Y104": [0.2, 7.43, 9.87], "Zn105": [1.79, 9.7, 4.14]}}]}